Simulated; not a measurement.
{"material": "amorphous Si₀.₇Ca₀.₃O₁.₇ on Si", "family": "amorphous insulators on silicon, germanium and other cubic channels", "design": {"channel": "Si", "host": "Si", "guest": "Ca", "share": 0.3, "nitrogen": 0}, "what": "one periodic stack of amorphous Si₀.₇Ca₀.₃O₁.₇ and Si(001), with two interfaces", "formula": "Ca14O96Si121", "method": "A stack is periodic, with two abrupt interfaces on Si(001), and has no native oxide, interlayer, hydrogen or fixed charge. The insulator has just enough extra anions to take the electrons of the faces' cut bonds. The insulator was melted and quenched between the faces by the learned potential PET-MAD, with every mass set to 25 u, under restraints that keep the channel whole, its back bonds free of anions, the anions apart and the film unpolarised. Then r²SCAN relaxed it for up to about eight steps at one k-point, with the channel's inner planes held, and lined up the two sides by the potentials at their atoms. The insulator's edges are medians over 6 cells of the glass alone, which PET-MAD quenched and r²SCAN relaxed. They are from PBE0 with 1/ε∞ of exact exchange, in one snapshot of PET-MAD's zero-point and 300 K vibrations. The channel's edges are HSE06's at r²SCAN's lattice, with the valence edge raised as spin–orbit coupling raises r²SCAN's. The code is our DFT code, but for the channel's lattice and spin–orbit shift and the glass's ε∞, which are VASP's.", "check_against_measurements": {"summary": "This method failed its check, against internal photoemission from one group on 12 channels and photoemission from seven groups on silicon. Between channels, a change in the insulator's conduction edge over the channel's valence edge was 0.68 eV off (root mean square), where 0.5 was allowed and predicting no change gives 0.70. A change of insulator was 0.69 eV off for electrons, against 0.64, and 0.87 for holes, against 0.92. Without silica, both were about twice as far off as predicting no change. Against internal photoemission, the conduction edges of insulators other than silica lay 0.5 eV too low on silicon, on average, and 0.5 eV too high on germanium. Barriers for holes were 0.7 eV too high on average, and Al₂O₃'s and HfO₂'s on silicon 0.9 to 2.3 eV too high. Nine of the alloy channels weren't compared, SiGe among them. The channel's gap, which the barrier for electrons subtracts, is unchecked, as are the density, the permittivity and the bonds.", "properties": {}}, "caveats": ["The potential feels no long-range field, and it sets where the ions near the interface end up, and so the interface's dipole. Melting eight pairs again in r²SCAN moved their mean barriers by up to 0.7 eV, and the standard errors leave that out.", "A stack has a gap if r²SCAN gives it over 0.3 eV at its one k-point. The others are averaged in, and the mean is unsound if they are the majority.", "By our own rule, a cell is partly crystallised if its cations' strongest Bragg peak is over half a perfect crystal's. Glassy ones have 0.15 to 0.4 of it, and some lie between.", "The hybrid's gaps of these glasses can miss those of real films by about 2 eV either way. Silica's is 9.9 eV against a measured 8.9 (Afanas'ev and Stesmans, 2000)."], "against_photoemission": "This very pair wasn't compared. In the check's SiO₂ on Si, the insulator's conduction edge over the channel's valence edge is 0.11 eV below the median of 3 series of measurements (whose values span 0.2 eV), and the barrier for holes is 1.13 eV above the median of 5 series of measurements (whose values span 0.5 eV). This design may miss by another amount.", "this_stack": {"electron_barrier_ev": 2.503, "hole_barrier_ev": 4.603, "r2scan_gap_at_one_k_point_ev": 1.171}, "mean_of_all_stacks": {"electron_barrier_ev": 2.419, "hole_barrier_ev": 4.687, "percent_with_a_gap": 100.0}, "partly_crystallised": false, "strongest_bragg_peak_of_the_cations": 0.224, "mean_atom_of_the_channel_faces": {"bonds_to_insulator_anions": 2.0, "bonds_to_insulator_cations": 0.0, "bonds_along_the_face": 0.0, "share_with_under_four_bonds": 0.0}, "largest_force_left_ev_angstrom": 0.061, "quench_ps": 13.8, "structure_from_learned_potential": {"lattice_angstrom": [[10.88, 0.0, 0.0], [0.0, 10.88, 0.0], [0.0, 0.0, 32.958]], "sites_fractional": [["Si", 0.9836, 0.9858, 0.4177], ["Si", 0.288, 0.2465, 0.4149], ["Si", 0.0309, 0.5185, 0.4178], ["Si", 0.2376, 0.7239, 0.409], ["Si", 0.5324, 0.0105, 0.4078], ["Si", 0.7409, 0.2155, 0.4145], ["Si", 0.4802, 0.4714, 0.4177], ["Si", 0.7796, 0.7704, 0.4185], ["Si", 0.1288, 0.3611, 0.378], ["Si", 0.386, 0.1176, 0.3688], ["Si", 0.1256, 0.8772, 0.3742], ["Si", 0.383, 0.6154, 0.3719], ["Si", 0.6322, 0.3705, 0.3765], ["Si", 0.8778, 0.1147, 0.3709], ["Si", 0.6413, 0.8664, 0.3708], ["Si", 0.881, 0.6227, 0.3763], ["Si", 0.0007, 0.2493, 0.3323], ["Si", 0.2492, 0.9979, 0.3307], ["Si", 0.0006, 0.75, 0.3319], ["Si", 0.2483, 0.4926, 0.3322], ["Si", 0.5058, 0.2545, 0.3305], ["Si", 0.7515, 0.9988, 0.3286], ["Si", 0.5028, 0.7486, 0.3312], ["Si", 0.752, 0.5003, 0.3336], ["Si", 0.125, 0.125, 0.2888], ["Si", 0.375, 0.375, 0.2888], ["Si", 0.125, 0.625, 0.2888], ["Si", 0.375, 0.875, 0.2888], ["Si", 0.625, 0.125, 0.2888], ["Si", 0.875, 0.375, 0.2888], ["Si", 0.625, 0.625, 0.2888], ["Si", 0.875, 0.875, 0.2888], ["Si", 0.0, 0.0, 0.2476], ["Si", 0.25, 0.25, 0.2476], ["Si", 0.0, 0.5, 0.2476], ["Si", 0.25, 0.75, 0.2476], ["Si", 0.5, 0.0, 0.2476], ["Si", 0.75, 0.25, 0.2476], ["Si", 0.5, 0.5, 0.2476], ["Si", 0.75, 0.75, 0.2476], ["Si", 0.125, 0.375, 0.2063], ["Si", 0.375, 0.125, 0.2063], ["Si", 0.125, 0.875, 0.2063], ["Si", 0.375, 0.625, 0.2063], ["Si", 0.625, 0.375, 0.2063], ["Si", 0.875, 0.125, 0.2063], ["Si", 0.625, 0.875, 0.2063], ["Si", 0.875, 0.625, 0.2063], ["Si", 0.0, 0.25, 0.1651], ["Si", 0.25, 0.0, 0.1651], ["Si", 0.0, 0.75, 0.1651], ["Si", 0.25, 0.5, 0.1651], ["Si", 0.5, 0.25, 0.1651], ["Si", 0.75, 0.0, 0.1651], ["Si", 0.5, 0.75, 0.1651], ["Si", 0.75, 0.5, 0.1651], ["Si", 0.125, 0.125, 0.1238], ["Si", 0.375, 0.375, 0.1238], ["Si", 0.125, 0.625, 0.1238], ["Si", 0.375, 0.875, 0.1238], ["Si", 0.625, 0.125, 0.1238], ["Si", 0.875, 0.375, 0.1238], ["Si", 0.625, 0.625, 0.1238], ["Si", 0.875, 0.875, 0.1238], ["Si", 0.9902, 0.007, 0.0815], ["Si", 0.2552, 0.2479, 0.0824], ["Si", 0.9951, 0.501, 0.0854], ["Si", 0.2472, 0.7563, 0.0828], ["Si", 0.4969, 0.0019, 0.0796], ["Si", 0.7459, 0.2551, 0.0823], ["Si", 0.4976, 0.4988, 0.0832], ["Si", 0.7469, 0.7571, 0.082], ["Si", 0.1256, 0.3807, 0.0472], ["Si", 0.3702, 0.1253, 0.0356], ["Si", 0.115, 0.8781, 0.0419], ["Si", 0.374, 0.6269, 0.0441], ["Si", 0.6214, 0.378, 0.0403], ["Si", 0.8675, 0.1391, 0.0383], ["Si", 0.6291, 0.8832, 0.037], ["Si", 0.8673, 0.6197, 0.0447], ["Si", 0.0116, 0.2637, 0.0027], ["Si", 0.1961, 0.032, 0.0002], ["Si", 0.0174, 0.7169, 0.0071], ["Si", 0.2282, 0.5188, 0.0059], ["Si", 0.5255, 0.2352, 0.997], ["Si", 0.7361, 0.0301, 0.993], ["Si", 0.5117, 0.7326, 0.0032], ["Si", 0.7204, 0.5288, 0.0004], ["Si", 0.6845, 0.7933, 0.8818], ["O", 0.1859, 0.7848, 0.8296], ["O", 0.2797, 0.443, 0.9669], ["O", 0.4661, 0.1013, 0.5185], ["O", 0.177, 0.8683, 0.679], ["Si", 0.4356, 0.7094, 0.549], ["O", 0.5914, 0.5971, 0.7779], ["O", 0.4056, 0.6964, 0.8211], ["Ca", 0.4002, 0.0687, 0.5869], ["O", 0.4978, 0.5221, 0.71], ["Ca", 0.7618, 0.4767, 0.5678], ["O", 0.9054, 0.1075, 0.8919], ["Si", 0.9032, 0.4401, 0.9325], ["O", 0.4547, 0.1651, 0.8324], ["O", 0.1895, 0.5531, 0.6125], ["O", 0.2512, 0.1938, 0.7267], ["O", 0.3627, 0.8716, 0.6277], ["O", 0.7771, 0.7015, 0.9054], ["O", 0.8219, 0.6722, 0.5631], ["O", 0.7983, 0.249, 0.4578], ["Si", 0.0295, 0.4572, 0.5119], ["Si", 0.3434, 0.3409, 0.9379], ["Ca", 0.5414, 0.3188, 0.8686], ["Si", 0.8578, 0.9725, 0.9045], ["O", 0.3518, 0.4214, 0.6554], ["O", 0.0268, 0.0606, 0.4561], ["O", 0.2581, 0.0744, 0.8763], ["O", 0.4725, 0.9413, 0.4474], ["O", 0.2543, 0.1621, 0.5379], ["O", 0.9002, 0.0224, 0.7978], ["O", 0.9292, 0.2519, 0.8258], ["O", 0.6293, 0.1338, 0.9828], ["O", 0.6115, 0.3757, 0.5267], ["O", 0.1241, 0.3515, 0.6575], ["O", 0.2655, 0.0792, 0.6434], ["Si", 0.9059, 0.7593, 0.5919], ["O", 0.2119, 0.9827, 0.9533], ["O", 0.5693, 0.2143, 0.7382], ["Si", 0.2934, 0.069, 0.9232], ["O", 0.5363, 0.1387, 0.6313], ["Si", 0.3811, 0.8626, 0.4754], ["O", 0.1611, 0.4806, 0.7936], ["O", 0.7259, 0.1262, 0.6831], ["O", 0.8718, 0.7732, 0.6386], ["O", 0.8264, 0.4957, 0.6375], ["O", 0.0561, 0.7354, 0.5873], ["Ca", 0.4214, 0.1885, 0.6911], ["O", 0.4204, 0.789, 0.9681], ["O", 0.6238, 0.9511, 0.7361], ["O", 0.7558, 0.0373, 0.6114], ["O", 0.9682, 0.5723, 0.9178], ["Si", 0.7285, 0.4002, 0.6522], ["O", 0.4937, 0.5758, 0.5423], ["O", 0.4288, 0.0039, 0.9272], ["O", 0.9561, 0.8541, 0.901], ["O", 0.1364, 0.6234, 0.4236], ["O", 0.9858, 0.3545, 0.9633], ["Si", 0.17, 0.1167, 0.7577], ["O", 0.3459, 0.3828, 0.8922], ["O", 0.8839, 0.8763, 0.4298], ["O", 0.6366, 0.7335, 0.8406], ["O", 0.4783, 0.752, 0.7288], ["Si", 0.497, 0.4547, 0.5124], ["O", 0.3672, 0.3808, 0.5206], ["O", 0.9974, 0.4856, 0.4648], ["O", 0.2409, 0.3327, 0.5879], ["Si", 0.3307, 0.1003, 0.4993], ["O", 0.3043, 0.7616, 0.4518], ["Si", 0.4835, 0.7823, 0.6309], ["Ca", 0.0635, 0.1554, 0.6352], ["Ca", 0.0119, 0.8469, 0.7982], ["O", 0.7032, 0.6689, 0.7095], ["O", 0.6241, 0.1171, 0.4282], ["Ca", 0.2926, 0.5236, 0.8457], ["O", 0.5246, 0.7774, 0.5833], ["O", 0.8866, 0.8904, 0.5672], ["O", 0.9656, 0.1233, 0.5759], ["Si", 0.2922, 0.9477, 0.6639], ["Si", 0.9183, 0.1617, 0.7861], ["O", 0.5162, 0.5092, 0.8476], ["Si", 0.2487, 0.3129, 0.5391], ["Si", 0.3237, 0.8104, 0.8401], ["O", 0.1265, 0.6224, 0.9921], ["O", 0.3965, 0.9665, 0.7004], ["O", 0.718, 0.7307, 0.46], ["O", 0.1091, 0.564, 0.5346], ["Si", 0.3366, 0.0792, 0.8337], ["O", 0.1292, 0.3411, 0.5116], ["O", 0.7745, 0.0604, 0.5299], ["O", 0.4839, 0.3114, 0.9554], ["Si", 0.5214, 0.8834, 0.711], ["Ca", 0.6423, 0.1873, 0.4999], ["O", 0.7979, 0.2018, 0.7585], ["O", 0.464, 0.7969, 0.5104], ["Si", 0.0589, 0.9185, 0.7058], ["Ca", 0.8918, 0.6272, 0.6886], ["Si", 0.1594, 0.6405, 0.5735], ["O", 0.9671, 0.6453, 0.8087], ["O", 0.5057, 0.5041, 0.4657], ["Ca", 0.7938, 0.9069, 0.6864], ["O", 0.7373, 0.3584, 0.6995], ["O", 0.0959, 0.1423, 0.9939], ["Ca", 0.14, 0.3708, 0.7268], ["Ca", 0.6288, 0.0839, 0.7975], ["O", 0.6148, 0.6307, 0.9879], ["O", 0.3872, 0.9389, 0.8251], ["O", 0.9145, 0.3995, 0.534], ["Si", 0.2212, 0.4168, 0.6287], ["O", 0.7085, 0.2071, 0.8547], ["O", 0.9354, 0.7545, 0.968], ["O", 0.2283, 0.1128, 0.8022], ["O", 0.9695, 0.8136, 0.7231], ["Si", 0.8488, 0.2285, 0.8668], ["O", 0.4454, 0.6446, 0.643], ["O", 0.5777, 0.8202, 0.9136], ["O", 0.0415, 0.199, 0.7594], ["O", 0.9861, 0.0217, 0.6809], ["O", 0.286, 0.9578, 0.4968], ["O", 0.7493, 0.926, 0.8733], ["O", 0.5737, 0.8512, 0.663], ["Si", 0.6828, 0.1447, 0.6353], ["Si", 0.5426, 0.6304, 0.8224], ["O", 0.1304, 0.9764, 0.7466], ["Si", 0.4721, 0.5105, 0.6622], ["O", 0.8671, 0.3532, 0.8947], ["Ca", 0.953, 0.1874, 0.5031], ["Si", 0.7047, 0.2264, 0.7209], ["O", 0.74, 0.278, 0.6223], ["Si", 0.5779, 0.6363, 0.731], ["O", 0.2927, 0.1767, 0.4594], ["O", 0.2914, 0.705, 0.5607], ["Si", 0.8498, 0.0349, 0.5714], ["Si", 0.439, 0.854, 0.9241], ["Ca", 0.7391, 0.8164, 0.5188], ["O", 0.3464, 0.8001, 0.8902], ["O", 0.8012, 0.9824, 0.951], ["O", 0.7805, 0.4764, 0.9584], ["O", 0.2822, 0.2049, 0.9428], ["O", 0.3755, 0.3652, 0.4226], ["O", 0.5878, 0.4456, 0.6405], ["Si", 0.9167, 0.7171, 0.9209], ["O", 0.9984, 0.5172, 0.7372], ["Si", 0.0376, 0.5518, 0.7822]]}, "structure_after_r2scan": {"lattice_angstrom": [[10.88, 0.0, 0.0], [0.0, 10.88, 0.0], [0.0, 0.0, 32.958]], "sites_fractional": [["Si", 0.9787, 0.9888, 0.4166], ["Si", 0.2842, 0.2541, 0.4116], ["Si", 0.0296, 0.5243, 0.4146], ["Si", 0.235, 0.7293, 0.407], ["Si", 0.5287, 0.0188, 0.4056], ["Si", 0.7372, 0.2233, 0.4115], ["Si", 0.4766, 0.4769, 0.4153], ["Si", 0.7747, 0.7703, 0.4158], ["Si", 0.1257, 0.3651, 0.3765], ["Si", 0.383, 0.1228, 0.367], ["Si", 0.1228, 0.8814, 0.3737], ["Si", 0.3809, 0.6203, 0.3709], ["Si", 0.6296, 0.377, 0.3751], ["Si", 0.875, 0.1178, 0.3703], ["Si", 0.6372, 0.8706, 0.3705], ["Si", 0.8796, 0.6255, 0.3745], ["Si", 0.0001, 0.2494, 0.3314], ["Si", 0.2484, 0.9985, 0.3299], ["Si", 0.0009, 0.752, 0.3311], ["Si", 0.2484, 0.4942, 0.3314], ["Si", 0.5063, 0.2569, 0.3295], ["Si", 0.751, 0.9991, 0.3282], ["Si", 0.5028, 0.7501, 0.3304], ["Si", 0.7522, 0.502, 0.3321], ["Si", 0.125, 0.125, 0.2888], ["Si", 0.375, 0.375, 0.2888], ["Si", 0.125, 0.625, 0.2888], ["Si", 0.375, 0.875, 0.2888], ["Si", 0.625, 0.125, 0.2888], ["Si", 0.875, 0.375, 0.2888], ["Si", 0.625, 0.625, 0.2888], ["Si", 0.875, 0.875, 0.2888], ["Si", 0.0, 0.0, 0.2476], ["Si", 0.25, 0.25, 0.2476], ["Si", 0.0, 0.5, 0.2476], ["Si", 0.25, 0.75, 0.2476], ["Si", 0.5, 0.0, 0.2476], ["Si", 0.75, 0.25, 0.2476], ["Si", 0.5, 0.5, 0.2476], ["Si", 0.75, 0.75, 0.2476], ["Si", 0.125, 0.375, 0.2063], ["Si", 0.375, 0.125, 0.2063], ["Si", 0.125, 0.875, 0.2063], ["Si", 0.375, 0.625, 0.2063], ["Si", 0.625, 0.375, 0.2063], ["Si", 0.875, 0.125, 0.2063], ["Si", 0.625, 0.875, 0.2063], ["Si", 0.875, 0.625, 0.2063], ["Si", 0.0, 0.25, 0.1651], ["Si", 0.25, 0.0, 0.1651], ["Si", 0.0, 0.75, 0.1651], ["Si", 0.25, 0.5, 0.1651], ["Si", 0.5, 0.25, 0.1651], ["Si", 0.75, 0.0, 0.1651], ["Si", 0.5, 0.75, 0.1651], ["Si", 0.75, 0.5, 0.1651], ["Si", 0.125, 0.125, 0.1238], ["Si", 0.375, 0.375, 0.1238], ["Si", 0.125, 0.625, 0.1238], ["Si", 0.375, 0.875, 0.1238], ["Si", 0.625, 0.125, 0.1238], ["Si", 0.875, 0.375, 0.1238], ["Si", 0.625, 0.625, 0.1238], ["Si", 0.875, 0.875, 0.1238], ["Si", 0.9925, 0.0043, 0.081], ["Si", 0.2552, 0.2473, 0.0821], ["Si", 0.9955, 0.4996, 0.0851], ["Si", 0.2477, 0.7549, 0.0821], ["Si", 0.4974, 0.0007, 0.0792], ["Si", 0.7482, 0.2527, 0.0822], ["Si", 0.4979, 0.4983, 0.0831], ["Si", 0.7471, 0.7557, 0.0816], ["Si", 0.1242, 0.3779, 0.0464], ["Si", 0.3703, 0.1242, 0.0349], ["Si", 0.1149, 0.8745, 0.04], ["Si", 0.3725, 0.6236, 0.0431], ["Si", 0.6221, 0.3754, 0.0407], ["Si", 0.8678, 0.134, 0.0376], ["Si", 0.6269, 0.8795, 0.0358], ["Si", 0.8665, 0.6169, 0.0441], ["Si", 0.0119, 0.2583, 0.0021], ["Si", 0.1976, 0.03, 0.9987], ["Si", 0.0158, 0.7116, 0.0056], ["Si", 0.2265, 0.5151, 0.0049], ["Si", 0.5274, 0.2333, 0.9971], ["Si", 0.7334, 0.0268, 0.9927], ["Si", 0.5099, 0.7277, 0.0017], ["Si", 0.7187, 0.5249, 0.9999], ["Si", 0.6792, 0.7817, 0.8788], ["O", 0.1806, 0.8065, 0.8229], ["O", 0.278, 0.4395, 0.9655], ["O", 0.4572, 0.1208, 0.515], ["O", 0.1756, 0.8888, 0.6733], ["Si", 0.4375, 0.7228, 0.5456], ["O", 0.5792, 0.6053, 0.7725], ["O", 0.3967, 0.696, 0.8196], ["Ca", 0.3992, 0.096, 0.5838], ["O", 0.4891, 0.5403, 0.7044], ["Ca", 0.7526, 0.5187, 0.5599], ["O", 0.8987, 0.0958, 0.8881], ["Si", 0.8986, 0.4311, 0.9319], ["O", 0.4542, 0.1685, 0.8277], ["O", 0.179, 0.5662, 0.6077], ["O", 0.2537, 0.2127, 0.7267], ["O", 0.3625, 0.8987, 0.6222], ["O", 0.7717, 0.691, 0.9029], ["O", 0.8362, 0.7076, 0.5552], ["O", 0.7937, 0.261, 0.4547], ["Si", 0.024, 0.4781, 0.5093], ["Si", 0.348, 0.339, 0.9378], ["Ca", 0.5419, 0.3175, 0.8663], ["Si", 0.8508, 0.9627, 0.9035], ["O", 0.3481, 0.44, 0.6493], ["O", 0.0143, 0.0593, 0.4571], ["O", 0.2628, 0.0776, 0.8745], ["O", 0.4627, 0.955, 0.4449], ["O", 0.2452, 0.1771, 0.5349], ["O", 0.8779, 0.0381, 0.7869], ["O", 0.9276, 0.2498, 0.8248], ["O", 0.6292, 0.1319, 0.9809], ["O", 0.6071, 0.3867, 0.5236], ["O", 0.1201, 0.3713, 0.656], ["O", 0.2649, 0.1037, 0.6407], ["Si", 0.9128, 0.7875, 0.588], ["O", 0.2153, 0.9806, 0.9515], ["O", 0.5742, 0.2329, 0.7349], ["Si", 0.2982, 0.066, 0.9216], ["O", 0.5349, 0.1613, 0.6297], ["Si", 0.3733, 0.8752, 0.4732], ["O", 0.1501, 0.4948, 0.7923], ["O", 0.7315, 0.1542, 0.6789], ["O", 0.8703, 0.7954, 0.6341], ["O", 0.8194, 0.5237, 0.6308], ["O", 0.0626, 0.7597, 0.5844], ["Ca", 0.4211, 0.2073, 0.6894], ["O", 0.4179, 0.7804, 0.9656], ["O", 0.6232, 0.9697, 0.7304], ["O", 0.7521, 0.0636, 0.6066], ["O", 0.9621, 0.5623, 0.9155], ["Si", 0.7205, 0.4289, 0.6455], ["O", 0.4963, 0.5888, 0.5393], ["O", 0.4312, 0.9952, 0.9238], ["O", 0.9491, 0.8448, 0.8998], ["O", 0.1358, 0.6274, 0.4219], ["O", 0.9834, 0.3463, 0.962], ["Si", 0.1715, 0.1301, 0.756], ["O", 0.353, 0.3816, 0.8919], ["O", 0.8801, 0.8769, 0.4299], ["O", 0.6353, 0.7225, 0.8369], ["O", 0.4753, 0.7707, 0.7252], ["Si", 0.4927, 0.4667, 0.51], ["O", 0.3608, 0.3974, 0.5199], ["O", 0.9907, 0.4947, 0.4616], ["O", 0.2298, 0.3425, 0.5859], ["Si", 0.3209, 0.1134, 0.4964], ["O", 0.2968, 0.7734, 0.4497], ["Si", 0.4779, 0.8024, 0.6264], ["Ca", 0.0635, 0.1798, 0.6302], ["Ca", 0.0048, 0.8661, 0.7926], ["O", 0.6961, 0.6833, 0.7049], ["O", 0.6221, 0.124, 0.4259], ["Ca", 0.2923, 0.5138, 0.8442], ["O", 0.5241, 0.7892, 0.5803], ["O", 0.9063, 0.9242, 0.5662], ["O", 0.9589, 0.1602, 0.5722], ["Si", 0.2911, 0.9698, 0.6595], ["Si", 0.9127, 0.1785, 0.7815], ["O", 0.5071, 0.502, 0.8399], ["Si", 0.2413, 0.3277, 0.5369], ["Si", 0.3171, 0.8143, 0.8375], ["O", 0.125, 0.6178, 0.9897], ["O", 0.3949, 0.9846, 0.6962], ["O", 0.7192, 0.7327, 0.4587], ["O", 0.1043, 0.589, 0.5296], ["Si", 0.3387, 0.0797, 0.8316], ["O", 0.1227, 0.3607, 0.5099], ["O", 0.7815, 0.0756, 0.5247], ["O", 0.4878, 0.3128, 0.9558], ["Si", 0.5197, 0.9001, 0.7063], ["Ca", 0.6386, 0.1992, 0.4969], ["O", 0.8076, 0.2433, 0.7525], ["O", 0.4573, 0.8094, 0.507], ["Si", 0.0575, 0.9393, 0.7002], ["Ca", 0.8866, 0.6477, 0.6841], ["Si", 0.1583, 0.6587, 0.5693], ["O", 0.9589, 0.6676, 0.8032], ["O", 0.4997, 0.5144, 0.4632], ["Ca", 0.7936, 0.932, 0.6811], ["O", 0.7257, 0.3873, 0.693], ["O", 0.0982, 0.1405, 0.9905], ["Ca", 0.1339, 0.3852, 0.725], ["Ca", 0.6292, 0.0943, 0.7916], ["O", 0.6135, 0.6262, 0.9858], ["O", 0.3911, 0.9396, 0.824], ["O", 0.9078, 0.4267, 0.5319], ["Si", 0.2143, 0.4334, 0.6254], ["O", 0.706, 0.2028, 0.8504], ["O", 0.9301, 0.743, 0.9664], ["O", 0.2284, 0.1113, 0.8002], ["O", 0.9661, 0.8352, 0.7168], ["Si", 0.8447, 0.2208, 0.8651], ["O", 0.4284, 0.6694, 0.6402], ["O", 0.5657, 0.8013, 0.9082], ["O", 0.0437, 0.2124, 0.7586], ["O", 0.9861, 0.0438, 0.6753], ["O", 0.2789, 0.9704, 0.495], ["O", 0.7429, 0.9157, 0.872], ["O", 0.5702, 0.8677, 0.6586], ["Si", 0.6816, 0.1709, 0.6317], ["Si", 0.5338, 0.6291, 0.8179], ["O", 0.1285, 0.9941, 0.7413], ["Si", 0.4637, 0.5339, 0.6566], ["O", 0.8598, 0.3421, 0.8946], ["Ca", 0.9499, 0.2096, 0.4982], ["Si", 0.7069, 0.2556, 0.7164], ["O", 0.7315, 0.3045, 0.6171], ["Si", 0.5706, 0.6515, 0.7264], ["O", 0.2766, 0.1861, 0.4564], ["O", 0.2934, 0.7153, 0.5579], ["Si", 0.8509, 0.0623, 0.568], ["Si", 0.432, 0.8447, 0.9214], ["Ca", 0.8146, 0.8521, 0.5029], ["O", 0.3326, 0.7985, 0.8878], ["O", 0.7954, 0.9775, 0.9497], ["O", 0.777, 0.4697, 0.9577], ["O", 0.2901, 0.2016, 0.9412], ["O", 0.3756, 0.368, 0.4214], ["O", 0.5815, 0.4786, 0.6333], ["Si", 0.9106, 0.7071, 0.9195], ["O", 0.9995, 0.5397, 0.7329], ["Si", 0.033, 0.5722, 0.7786]]}, "definitions": "The barrier for holes is the channel's valence edge less the insulator's, and that for electrons is the insulator's conduction edge less the channel's. By our own rule, the glass's valence edge passes over one filled level for every 20 anions, which in oxides usually puts it 0.2 to 0.7 eV under the highest, and with nitrogen can put it further. Its conduction edge passes over up to as many empty levels that are spread over fewer than ten atoms.", "run_times": ["r²SCAN and HSE06 on the channel's crystal in our DFT code (8 atoms): 26 s on 16 vCPUs (Intel Xeon).", "melt, quench and vibrations of the glass with PET-MAD, 6 runs (116 atoms): 2,373 to 3,043 s each on 4 vCPUs (AMD EPYC).", "r²SCAN relaxation of the glass in our DFT code, 6 runs (116 atoms): 282 to 1,093 s each on 16 vCPUs (AMD EPYC, Intel Xeon).", "levels of the glass in our DFT code, once with HSE06 and twice with dielectric-dependent PBE0, 6 runs (116 atoms): 269 to 482 s each on 16 vCPUs (AMD EPYC, Intel Xeon).", "melt and quench of the insulator on the channel with PET-MAD, 10 runs (231 atoms): 1,074 to 1,329 s each on 16 vCPUs (AMD EPYC).", "r²SCAN relaxation of the stack in our DFT code, 10 runs (231 atoms): 132 to 543 s each on 16 vCPUs (AMD EPYC, Intel Xeon)."]}